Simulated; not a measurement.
{"formula": "Cd3ZnO4", "space_group": "Cmmm", "property": "Seebeck coefficient against doping and temperature", "of": {"carriers": "electrons"}, "method": {"name": "Boltzmann equation at a constant relaxation time, on HSE06's bands with spin–orbit coupling, as our own script fitted them to its levels and r²SCAN's", "program": "The DFT code and BoltzTraP2 26.3.1", "known_error": "In our tests on five undoped semimetals at 300 K, it had the wrong sign in two, and missed the measured coefficients by 8 to 79 μV/K, while it gave another, Fe₂VAl, a false gap of about 1 eV. In later tests with the DFT code on ScAs and WSi₂, whose bands overlap by over 1 eV, it had the right signs, and missed their small coefficients by up to 7 μV/K. In our tests on 16 doped crystals with gaps under 1 eV in r²SCAN, it missed 66 measured coefficients by 20 μV/K in the median, and nine in ten by under 70."}, "notes": ["BoltzTraP2 interpolated the bands from 490 k-points that symmetry leaves distinct, and misses further points near the edges by about 1 meV.", "Each mass is that of one parabolic band with as many electrons and the same conductivity or Seebeck coefficient. Those are of the electrons alone, and count the undoped crystal's own among them.", "The values without an axis are for grains of all orientations side by side.", "While one sign of carrier conducts, the coefficient depends on how the relaxation time changes with energy, and not on its length. The second set of values has scattering in proportion to the density of states, which in doped crystals missed measurements by more, nearly always falling short, and sometimes had the wrong sign.", "The highest power factor is sought among the dopings of 10¹⁷ to 10²¹ per cm³ that give the coefficient the carriers' own sign, and leave the Fermi level within 0.5 eV of the gap.", "Doping only moves the Fermi level in the static crystal's bands, which is crude at 10²¹ per cm³. Phonon drag and polarons are left out, and whether the crystal can be so doped or so heated isn't calculated.", "The remaining notes are on the crystal's structure and ground state.", "The gap of an oxide of Zn, Cd, In or tetravalent Sn in r²SCAN is often half the real one."], "caution": "Some of these results are doubtful; see the notes after them.", "structure": {"cell": {"a": 6.528, "b": 9.164, "c": 3.277}, "sites": [["Cd", "2a", 0, 0, 0], ["Cd", "4f", 0.25, 0.25, 0.5], ["Zn", "2b", 0.5, 0, 0], ["O", "4h", 0.2558, 0, 0.5], ["O", "4i", 0, 0.272, 0]], "relaxed_in": "r²SCAN", "starting_structure": "a calculated one from the Alexandria database"}, "values": {"net_doping_per_cm3": [1e+18, 1e+19, 1e+20, 1e+21], "seebeck_coefficient_microvolt_per_K": {"300 K": [-278, -109, -28, null], "600 K": [-366, -180, -55, null], "900 K": [-402, -228, -80, null]}, "seebeck_coefficient_with_scattering_by_density_of_states_microvolt_per_K": {"300 K": [-230, -76, -13, null], "600 K": [-317, -136, -27, null], "900 K": [-364, -179, -43, null]}, "seebeck_coefficient_by_axis_microvolt_per_K": {"a": {"300 K": [-278, -109, -27, null], "600 K": [-366, -180, -55, null], "900 K": [-405, -228, -80, null]}, "b": {"300 K": [-278, -109, -27, null], "600 K": [-366, -180, -55, null], "900 K": [-396, -228, -80, null]}, "c": {"300 K": [-278, -109, -28, null], "600 K": [-366, -180, -55, null], "900 K": [-405, -229, -81, null]}}, "conductivity_over_relaxation_time_1e18_per_ohm_m_s": {"300 K": [0.15, 1.5, 12, null], "600 K": [0.14, 1.4, 12, null], "900 K": [0.15, 1.4, 12, null]}, "conductivity_over_relaxation_time_by_axis_1e18_per_ohm_m_s": {"a": {"300 K": [0.15, 1.5, 12, null], "600 K": [0.15, 1.4, 12, null], "900 K": [0.15, 1.4, 12, null]}, "b": {"300 K": [0.15, 1.5, 12, null], "600 K": [0.14, 1.4, 12, null], "900 K": [0.15, 1.4, 12, null]}, "c": {"300 K": [0.15, 1.5, 12, null], "600 K": [0.14, 1.4, 12, null], "900 K": [0.15, 1.4, 12, null]}}, "undoped_seebeck_coefficient_microvolt_per_K": {"600 K": -452, "900 K": -287}, "undoped_seebeck_coefficient_with_scattering_by_density_of_states_microvolt_per_K": {"600 K": -754, "900 K": -492}, "undoped_seebeck_coefficient_by_axis_microvolt_per_K": {"a": {"600 K": -560, "900 K": -341}, "b": {"600 K": -279, "900 K": -196}, "c": {"600 K": -550, "900 K": -334}}, "undoped_conductivity_over_relaxation_time_1e18_per_ohm_m_s": {"600 K": 0.00098, "900 K": 0.038}, "undoped_conductivity_over_relaxation_time_by_axis_1e18_per_ohm_m_s": {"a": {"600 K": 0.00093, "900 K": 0.036}, "b": {"600 K": 0.0011, "900 K": 0.041}, "c": {"600 K": 0.00092, "900 K": 0.036}}, "undoped_carriers_of_each_sign_per_cm3": {"600 K": 5600000000000000.0, "900 K": 2.2e+17}, "fermi_level_above_the_conduction_band_bottom_eV": {"300 K": [-0.01, 0.08, 0.39, null], "600 K": [-0.09, 0.06, 0.38, null], "900 K": [-0.18, 0.02, 0.37, null]}, "conductivity_mass_in_electron_masses": {"300 K": [0.19, 0.19, 0.23, null], "600 K": [0.2, 0.2, 0.23, null], "900 K": [0.2, 0.21, 0.23, null]}, "seebeck_mass_in_electron_masses": {"300 K": [0.18, 0.18, 0.2, null], "600 K": [0.19, 0.19, 0.2, null], "900 K": [0.19, 0.19, 0.2, null]}, "highest_power_factor_over_relaxation_time_1e10_W_per_m_K2_s": {"300 K": 1.8, "600 K": 4.8, "900 K": 8.7}, "doping_at_that_power_factor_per_cm3": {"300 K": 7e+18, "600 K": 2e+19, "900 K": 4e+19}, "seebeck_coefficient_at_that_power_factor_microvolt_per_K": {"300 K": -132, "600 K": -135, "900 K": -134}, "gap_of_these_bands_eV": 0.92}, "ground_state": {"method": "r²SCAN", "program": "dft", "energy_above_hull_meV_per_atom": 71, "magnetic_order": "none"}, "notes_on_the_results": {"notes": ["The bands are r²SCAN's, corrected by a fit to HSE06's own levels at 46 k-points. Near the edges the fit misses a point that is left out of it by about 2 meV, on average.", "The bands have a gap of 0.92 eV, against a gap of 0.10 eV in r²SCAN with spin–orbit coupling. HSE06 was made self-consistent on a thin k-mesh, which can widen a narrow gap by about 0.05 eV.", "Within 0.3 eV of their bottom, the conduction bands have minima at Γ (one valley).", "The undoped crystal's own electrons and holes change the coefficient by 10 μV/K or more up to 10¹⁸ per cm³ at 900 K, and the second set's often at heavier doping and lower temperature too. Those values hang on the gap, and on giving electrons and holes the same relaxation time.", "The undoped values hang on the gap, and the coefficient above all on the assumption that electrons and holes have the same relaxation time. At 600 K they hold only for a perfect crystal, since a real one's defects can outnumber so few carriers. At 600 K the coefficient can be tens of μV/K off, since the sums count no state over 18 kT from the Fermi level. At 300 K the gap is too wide for the sums to give them.", "A null Seebeck coefficient at one doping is where the Fermi level would lie over 0.5 eV beyond the gap, which wasn't calculated.", "The remaining notes are on the crystal's structure and ground state.", "Another structure of this formula, one from Alexandria in space group Pmn2_1, lies 9 meV per atom below the crystal."]}, "run_times": {"this_property": ["r²SCAN+SOC single point with band energies, 8 runs (8 atoms, 225 k-points): from 5 s (bands at 4 k-points) to 21 s (bands at 91 k-points) on 16 vCPUs, summing to 96 s.", "Gaussian-process model of a hybrid's correction to the bands, 3 runs: 1 to 2 s each on 4 vCPUs (AMD EPYC), summing to 4 s.", "HSE06+SOC single point with band energies, 2 runs (8 atoms, 45 k-points, light settings): 27 s (bands at 15 k-points) and 67 s (bands at 19 k-points) on 16 vCPUs.", "BoltzTraP2, band interpolation and Boltzmann transport (8 atoms, 6 bands, 490 irreducible k-points): 25 s on 4 vCPUs (AMD EPYC).", "BoltzTraP2, band interpolation and search for valleys (8 atoms, 6 bands, 490 irreducible k-points): 24 s on 4 vCPUs (AMD EPYC).", "Together these used 54 vCPU-minutes."]}}